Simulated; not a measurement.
{"formula": "Pd2ZrGe", "space_group": "Cmcm", "property": "band gap", "method": {"name": "HSE06, without phonons or spin–orbit coupling", "program": "dft", "known_error": "In our tests HSE06 closed several narrow gaps, of up to 0.3 eV, and an optical one of 0.75 eV. A zero can also be false where the real crystal has a lower symmetry."}, "structure": {"cell": {"a": 3.833, "b": 9.86, "c": 7.066}, "sites": [["Pd", "8f", 0, 0.1341, 0.0525], ["Zr", "4c", 0, 0.4455, 0.25], ["Ge", "4c", 0, 0.7305, 0.25]], "relaxed_in": "r²SCAN", "starting_structure": "a calculated one from the Alexandria database"}, "values": {"band_gap_eV": 0.0}, "ground_state": {"method": "r²SCAN", "program": "dft", "energy_above_hull_meV_per_atom": 90, "band_gap_eV": 0.0, "magnetic_order": "none"}, "run_times": {"this_property": ["HSE06 single point with band energies (8 atoms, 108 k-points, bands at 11 k-points): 19 s on 16 vCPUs (AMD EPYC)."]}}